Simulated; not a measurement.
{"formula": "PbZrO4", "space_group": "I4_1md", "property": "dielectric response", "method": {"name": "r²SCAN perturbation theory, at 0 K", "program": "dft", "known_error": "In our tests of r²SCAN on salts of Pb or Bi, without spin–orbit coupling, the static permittivity was typically 17% from the measured one and up to 68% (12 crystals), and no electronic permittivity under 10 was compared with a measurement."}, "notes": ["r²SCAN can greatly overstate the polar distortion of a salt of Pb or Bi, and the frequencies and the static permittivity may then be well off.", "The indices and the reflectance, at normal incidence, hold well below the gap and above the vibrations, and the polarisability is by Clausius and Mossotti's relation. A single permittivity is a mean over directions, and the single index and the reflectance follow from the mean electronic permittivity. The principal indices are listed lowest first, and the birefringence is their spread.", "Tensors have x along a and y in the plane of a and b, and a Born tensor is that of the atom at its site's listed position, with a row for each direction of the field. An element's sites are numbered in the structure's order.", "The listed frequencies are harmonic, at Γ and transverse, with each degenerate set given once. Stability away from Γ wasn't calculated.", "The static permittivity is for a cell that keeps its shape, so it leaves out any part from a piezoelectric strain.", "The remaining notes are on the crystal's structure and ground state.", "The gap in r²SCAN is typically 20 to 30% too narrow, by our tests."], "caution": "Some of these results are doubtful; see the notes after them.", "values": {"static_permittivity": 26.9, "electronic_permittivity": 5.47, "ionic_permittivity": 21.4, "refractive_index": 2.34, "principal_refractive_indices": [2.292, 2.292, 2.426], "birefringence": 0.134, "reflectance_below_the_gap": 0.161, "electronic_polarisability_Å3_per_formula_unit": 11.5, "static_permittivity_tensor": [[29.0, 0, 0], [0, 29.0, 0], [0, 0, 22.8]], "electronic_permittivity_tensor": [[5.26, 0, 0], [0, 5.26, 0], [0, 0, 5.89]], "born_charges_e": [{"site": "Pb", "mean": 4.69, "tensor": [[4.03, 0, 0], [0, 5.03, 0], [0, 0, 5.0]]}, {"site": "Zr", "mean": 6.0, "tensor": [[4.91, 0, 0], [0, 6.3, 0], [0, 0, 6.77]]}, {"site": "O1", "mean": -2.77, "tensor": [[-1.32, 0, 0], [0, -4.03, -0.33], [0, -0.41, -2.97]]}, {"site": "O2", "mean": -2.57, "tensor": [[-1.41, 0, 0], [0, -3.37, 0.32], [0, 0.38, -2.92]]}], "infrared_active_frequencies_cm-1": [53, 163, 176, 206, 254, 256, 318, 376, 404, 442, 446, 509, 550, 624], "permittivity_that_each_adds": [1.22, 2.51, 5.46, 3.27, 0.64, 0.0, 5.59, 0.12, 0.0, 0.97, 1.04, 0.58, 0.01, 0.02], "other_optical_frequencies_cm-1": [102, 105, 206, 209, 262, 341, 420, 444, 604, 730], "highest_polar_longitudinal_frequency_cm-1": 666}, "structure": {"cell": {"a": 6.94, "c": 6.709}, "sites": [["Pb", "4a", 0, 0, 0], ["Zr", "4a", 0, 0, 0.4937], ["O", "8b", 0, 0.3033, 0.5061], ["O", "8b", 0, 0.3074, 0.9905]], "relaxed_in": "r²SCAN", "starting_structure": "a calculated one from the Alexandria database"}, "ground_state": {"method": "r²SCAN", "program": "dft", "energy_above_hull_meV_per_atom": 67, "magnetic_order": "none"}, "notes_on_the_results": {"notes": ["The k-mesh may be coarse for the vibrations. It wasn't refined further, since a small error in their forces would change the static permittivity by under 4%.", "The least direct gap is only 1.31 eV in r²SCAN, whose gaps are usually too narrow, and spin–orbit coupling is left out, so the electronic permittivity and the figures that follow from it may be far off.", "Of the 21.4 that the ions add to the mean permittivity, 5.59 comes from the vibration at 318 cm⁻¹ (kinetic energy 77% O and 19% Zr), 5.46 from that at 176 cm⁻¹ (72% O and 22% Pb) and 3.27 from that at 206 cm⁻¹ (79% O and 16% Zr). The lowest vibration that adds 0.1 or more is at 53 cm⁻¹ (42% Pb, 39% Zr and 19% O), and adds 1.22. The polar vibrations' mean frequency, weighted by what each adds and taken over inverse squares, is 158 cm⁻¹.", "The lowest optical vibration's kinetic energy is 42% Pb, 39% Zr and 19% O, and the highest one's 100% O.", "The remaining notes are on the crystal's structure and ground state.", "Another structure of this formula, one built by analogy with a form of ZrGeO₄, in space group I4_1/a, lies 20 meV per atom below the crystal."]}, "run_times": {"this_property": ["r²SCAN DFPT Γ-point phonons, permittivity and Born charges with their ground state (12 atoms, 192 k-points, further k-points of its own for the field's response): 39 s on 16 vCPUs (AMD EPYC)."]}}